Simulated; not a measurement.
{"series": "The A step (close-packed, with a square microfacet) on Al₃Sc(111)", "what_changes": "the terraces' width", "about": "These values are gathered from the members' own records, and the series may have further members that aren't given here. A pair of members is compared in the methods that have both. The methods disagree on it if two put it in opposite orders, each by more than any stated margin, and it's otherwise too close to tell if one is within that margin. Signs are counted likewise. A percentage is null where the mean size is within the margin. Agreement between methods doesn't show that they're right.", "quantities": [{"quantity": "the step's energy, in meV/Å, with its lowest ending and the chemical potentials midway", "methods_and_checks": ["Single points in VASP on PBEsol's structures, each stretched to the method's own bulk lattice, at 0 K and with no reconstruction. The slabs are about 18 Å thick, with 0.3 eV of smearing. The method missed our check against 13 measured step energies: r²SCAN+rVV10 was within 20% on Cu, Ag, Pt and Pb, but far off on TiN(111) and Nb(110). Its dipoles were 28% and 76% under two measured ones."], "members": [{"member": "6.7 Å, on (112)", "r²SCAN+rVV10": 84.0, "PBEsol": 90.8, "RPBE": 74.1, "LDA": 98.2}, {"member": "11.6 Å, on (223)", "r²SCAN+rVV10": 79.6, "PBEsol": 85.8, "RPBE": 69.2, "LDA": 93.3}], "agreement": {"margin": 3.0, "all methods": {"on_each_member's_sign": {"agree": 2, "disagree": 0}, "on_each_pair's_order": {"agree": 1, "disagree": 0}}, "PBEsol against r²SCAN+rVV10": {"on_each_member's_sign": {"agree": 2, "disagree": 0}, "on_each_pair's_order": {"agree": 1, "disagree": 0}, "mean_difference": 6.5, "mean_absolute_difference_as_percent_of_the_mean_size": 7.9, "mean_absolute_difference_in_changes_between_members_as_percent_of_their_mean_size": 13.6}, "RPBE against r²SCAN+rVV10": {"on_each_member's_sign": {"agree": 2, "disagree": 0}, "on_each_pair's_order": {"agree": 1, "disagree": 0}, "mean_difference": -10.1, "mean_absolute_difference_as_percent_of_the_mean_size": 12.4, "mean_absolute_difference_in_changes_between_members_as_percent_of_their_mean_size": 11.4}, "LDA against r²SCAN+rVV10": {"on_each_member's_sign": {"agree": 2, "disagree": 0}, "on_each_pair's_order": {"agree": 1, "disagree": 0}, "mean_difference": 14.0, "mean_absolute_difference_as_percent_of_the_mean_size": 17.1, "mean_absolute_difference_in_changes_between_members_as_percent_of_their_mean_size": 11.4}}}, {"quantity": "the step's dipole, in debye for each period, with its lowest ending and the chemical potentials midway", "methods_and_checks": ["Single points in VASP on PBEsol's structures, each stretched to the method's own bulk lattice, at 0 K and with no reconstruction. The slabs are about 18 Å thick, with 0.3 eV of smearing. The method missed our check against 13 measured step energies: r²SCAN+rVV10 was within 20% on Cu, Ag, Pt and Pb, but far off on TiN(111) and Nb(110). Its dipoles were 28% and 76% under two measured ones."], "members": [{"member": "6.7 Å, on (112)", "r²SCAN+rVV10": 0.534, "PBEsol": 0.528, "RPBE": 0.528, "LDA": 0.507}, {"member": "11.6 Å, on (223)", "r²SCAN+rVV10": 0.548, "PBEsol": 0.538, "RPBE": 0.538, "LDA": 0.514}], "agreement": {"margin": 0.02, "all methods": {"on_each_member's_sign": {"agree": 2, "disagree": 0}, "on_each_pair's_order": {"agree": 0, "disagree": 0, "too_close_to_tell": 1}}, "PBEsol against r²SCAN+rVV10": {"on_each_member's_sign": {"agree": 2, "disagree": 0}, "on_each_pair's_order": {"agree": 0, "disagree": 0, "too_close_to_tell": 1}, "mean_difference": -0.008, "mean_absolute_difference_as_percent_of_the_mean_size": 1.5, "mean_absolute_difference_in_changes_between_members_as_percent_of_their_mean_size": null}, "RPBE against r²SCAN+rVV10": {"on_each_member's_sign": {"agree": 2, "disagree": 0}, "on_each_pair's_order": {"agree": 0, "disagree": 0, "too_close_to_tell": 1}, "mean_difference": -0.008, "mean_absolute_difference_as_percent_of_the_mean_size": 1.5, "mean_absolute_difference_in_changes_between_members_as_percent_of_their_mean_size": null}, "LDA against r²SCAN+rVV10": {"on_each_member's_sign": {"agree": 2, "disagree": 0}, "on_each_pair's_order": {"agree": 0, "disagree": 0, "too_close_to_tell": 1}, "mean_difference": -0.0305, "mean_absolute_difference_as_percent_of_the_mean_size": 5.6, "mean_absolute_difference_in_changes_between_members_as_percent_of_their_mean_size": null}}}]}